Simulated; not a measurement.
{"material": "amorphous Si₆₀Y₄₀ oxide", "nominal_atomic_percent": {"O": 64.29, "Si": 21.43, "Y": 14.29}, "how_its_cells_were_made": "The learned potential PET-MAD-S 1.6 cooled 6 melts of about 98 atoms (starting temperature 3900 to 4400 K) at 87 to 97 K/ps, with its pressure corrected to DFT's, to 45% of their starting temperature, and then to 300 K in a few ps. VASP, in r²SCAN+rVV10 without spin, then relaxed each glass's atoms and volume at 0 K. Springs kept the hot anions from pairing. So fast a quench leaves more disorder than a real glass has, and the composition may really crystallise or unmix.", "cell": "Number 1 of 6. One cell's values scatter about the glass's.", "atoms_in_the_cell": {"O": 63, "Si": 21, "Y": 14}, "structure": {"method": "A learned potential's quench, last relaxed in r²SCAN+rVV10 by our DFT code.", "cubic_cell_side_angstrom": 10.998, "positions_angstrom": {"O": [[1.92, 8.32, 6.25], [4.18, 4.65, 10.47], [1.49, 0.36, 10.65], [10.75, 9.7, 7.32], [7.52, 7.25, 3.14], [0.63, 0.49, 3.06], [4.32, 10.19, 5.91], [1.49, 0.01, 5.61], [5.22, 1.47, 6.67], [4.7, 8.64, 10.18], [3.81, 0.12, 10.03], [7.2, 5.37, 6.85], [8.59, 2.63, 2.51], [3.04, 6.64, 4.73], [6.94, 4.51, 10.92], [10.11, 0.92, 0.97], [0.91, 8.21, 0.96], [9.26, 7.65, 9.71], [9.69, 5.36, 8.39], [0.53, 6.67, 4.67], [5.85, 10.18, 8.0], [1.03, 5.53, 1.63], [3.24, 3.63, 4.43], [2.68, 6.8, 10.84], [9.97, 0.73, 5.12], [8.59, 0.7, 7.44], [8.06, 2.1, 0.01], [9.41, 5.63, 2.27], [10.52, 1.36, 9.37], [10.47, 9.84, 10.52], [2.13, 9.13, 8.62], [7.85, 9.86, 10.12], [5.5, 3.19, 2.96], [7.76, 4.67, 4.34], [8.93, 8.54, 1.19], [4.04, 1.07, 3.65], [6.78, 10.6, 5.38], [10.06, 4.78, 5.74], [7.44, 2.97, 8.68], [0.83, 2.37, 5.24], [10.27, 3.58, 0.78], [5.53, 2.35, 10.34], [3.79, 6.49, 8.33], [5.53, 0.71, 1.66], [4.67, 8.27, 3.45], [6.55, 9.46, 1.76], [1.69, 8.79, 3.56], [6.3, 7.41, 8.21], [5.06, 5.61, 3.54], [8.09, 7.71, 6.17], [5.46, 7.16, 5.77], [7.75, 2.84, 6.1], [3.7, 2.61, 1.28], [9.84, 2.93, 7.47], [5.46, 4.0, 5.53], [2.19, 1.05, 8.0], [0.33, 6.06, 10.28], [1.06, 4.47, 7.37], [0.06, 3.91, 3.32], [2.86, 2.64, 9.85], [6.76, 6.96, 0.79], [9.69, 8.89, 4.21], [0.37, 7.28, 8.05]], "Si": [[10.83, 0.43, 10.58], [4.72, 4.08, 4.1], [8.31, 2.24, 7.55], [10.34, 6.65, 9.12], [0.56, 0.83, 4.59], [5.67, 10.93, 6.59], [1.23, 6.7, 0.55], [7.02, 3.07, 10.24], [4.66, 1.85, 2.37], [6.8, 6.95, 6.78], [0.99, 8.71, 7.54], [4.13, 3.09, 10.79], [7.02, 4.25, 5.71], [10.67, 4.66, 1.95], [9.26, 2.31, 1.09], [10.44, 4.45, 7.28], [4.61, 6.99, 4.35], [9.07, 9.01, 10.6], [2.59, 1.04, 9.55], [1.75, 7.73, 4.72], [7.39, 8.1, 1.76]], "Y": [[10.91, 9.5, 2.56], [9.45, 2.89, 4.46], [5.91, 10.53, 10.6], [5.42, 6.53, 10.05], [3.27, 1.31, 5.78], [0.07, 0.93, 7.34], [2.43, 5.24, 9.12], [2.67, 9.16, 10.7], [9.27, 6.73, 4.44], [1.37, 4.61, 4.95], [5.45, 10.23, 3.56], [8.8, 9.88, 5.97], [7.23, 5.14, 2.11], [4.27, 8.58, 7.7]]}}, "density": {"method": "The volume that VASP's r²SCAN+rVV10 gave after the learned potential's quench.", "known_error": "It was 4% from the measured density (root mean square) in 45 oxide glasses and dense films.", "g_per_cm3": 3.55}, "thermal_conductivity": {"method": "Calculated by the harmonic theory of Allen and Feldman, in r²SCAN+rVV10 without spin, by our plane-wave PAW DFT code. That relaxed the cell's atoms again at its volume, to 0.003 eV/Å, and found its force constants by perturbation theory, at 500 eV and Γ. They were interpolated to 4×4×4 wavevectors, with the long-ranged forces of the Born charges. A mode's diffusivity sums its couplings to the others by the heat flux, and we gave that sum's delta function a Gaussian's standard deviation of 1.3 meV, which is four spacings of the lower half of the modes. The modes have Bose–Einstein statistics, and the structure is frozen at every temperature. Anharmonicity, the long free paths of sound waves, any electrons' heat and a film's interfaces are left out.", "known_error": "It usually reads low, and it failed its check on films. For about 55 bulk oxide glasses at room temperature, it gave a median 0.8 of the measured value, and 0.65 to 1.1 for eight in ten. About a quarter of those were measured as diffusivities, which we multiplied by our own heat capacities. For 19 oxide and nitride films the median was 0.8 too, but that range was 0.5 to 1.6, and it predicted the changes between one laboratory's films no better than assuming none. In–Zn and In–Ga–Zn oxides read 0.45 to 0.75, and no oxide of Hf or Zr could be checked. Other temperatures are nearly unchecked, and the cold values can be much lower still, as Si₃N₄'s was at 100 K.", "at_300_k_w_per_m_k": 0.724, "along_x_y_and_z_at_300_k_w_per_m_k": [0.72, 0.768, 0.685], "by_temperature_w_per_m_k": {"100 K": 0.391, "150 K": 0.524, "200 K": 0.614, "250 K": 0.677, "300 K": 0.724, "400 K": 0.788, "500 K": 0.827, "600 K": 0.853}}, "dielectric_response": {"method": "Perturbation theory in r²SCAN+rVV10 by our DFT code, on a shifted 2×2×2 mesh, with the ions' part from the harmonic modes at Γ. One soft mode can dominate that part in a cell.", "known_error": "These weren't themselves checked against measurements. In 356 oxide cells both constants were a median 2% above those of a method in VASP, whose static constant erred by about 25% against measured oxides. That one was 1.6 to 1.8 times too high for five of nine films with much La or Zr, and only 0.4 to 0.6 of the four highest measured constants, those of Nb₂O₅, SrTa₂O₆, LaLuO₃ and a bismuth borate.", "electronic_dielectric_constant": 2.87, "static_dielectric_constant": 8.8, "mean_born_charges_e": {"O": -1.86, "Si": 3.2, "Y": 3.57}}, "run_times": ["r²SCAN+rVV10 relaxation, perturbation theory with a field and Allen–Feldman sums in our DFT code (98 atoms): 437 s on 16 vCPUs (AMD EPYC)."]}